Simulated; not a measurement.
{"formula": "BaSiF6", "space_group": "R-3m", "property": "infrared spectrum", "method": {"name": "r²SCAN, from the harmonic vibrations at Γ and the Born charges", "program": "dft", "known_error": "In our tests of r²SCAN on 200 measured infrared and Raman lines of 41 crystals, half of the frequencies were within 1.6% and nine in ten within 7%, soft ones worst, but no intensity was compared with a measurement."}, "notes": ["By symmetry, the optical modes are 2A1g + 3Eg, seen in Raman spectra alone; 3A2u + 4Eu, seen in infrared spectra alone; and A1u + A2g, seen in neither.", "The lines are at their harmonic, transverse frequencies, and a negative one is imaginary. Stability away from Γ wasn't calculated. Only some are described one by one, mostly the strongest. Intensities are areas, averaged over directions and for a mole of the formula as it's written. A relative one has the largest as 100, and is null where symmetry forbids the line. Brackets give the direction of the field that is absorbed. Only the main shares of the kinetic energy are given. A line with no motion named may still stretch bonds.", "The remaining notes are on the crystal's structure and ground state.", "The gap of a halide in r²SCAN is typically 25 to 35% too narrow, by our tests."], "caution": "Some of these results are doubtful; see the notes after them.", "values": {"infrared_active_lines": 7, "strongest_line_cm-1": 703, "its_intensity_km_per_mol": 1310, "total_intensity_km_per_mol": 2616, "highest_polar_longitudinal_frequency_cm-1": 823, "lines": [{"frequency_cm-1": -24, "symmetry": "A2g", "relative_intensity": null, "raman_active": false, "kinetic_energy": "F 100%", "motion": "turns SiF₆ groups"}, {"frequency_cm-1": 110, "symmetry": "Eu (⊥ c)", "relative_intensity": 17, "raman_active": false, "kinetic_energy": "Ba 50%, F 42%"}, {"frequency_cm-1": 139, "symmetry": "A2u (∥ c)", "relative_intensity": 12, "raman_active": false, "kinetic_energy": "Ba 50%, F 44%"}, {"frequency_cm-1": 455, "symmetry": "Eu (⊥ c)", "relative_intensity": 10, "raman_active": false, "kinetic_energy": "F 77%, Si 23%", "motion": "bends SiF₆ groups"}, {"frequency_cm-1": 495, "symmetry": "A2u (∥ c)", "relative_intensity": 8, "raman_active": false, "kinetic_energy": "F 78%, Si 22%", "motion": "bends SiF₆ groups"}, {"frequency_cm-1": 703, "symmetry": "Eu (⊥ c)", "relative_intensity": 100, "raman_active": false, "kinetic_energy": "Si 59%, F 41%", "motion": "stretches Si–F antisymmetrically"}, {"frequency_cm-1": 715, "symmetry": "A2u (∥ c)", "relative_intensity": 52, "raman_active": false, "kinetic_energy": "Si 63%, F 37%", "motion": "stretches Si–F antisymmetrically"}], "all_absorbing_lines_cm-1": [110, 139, 284, 455, 495, 703, 715], "their_relative_intensities": [17, 12, 1, 10, 8, 100, 52]}, "structure": {"cell": {"a": 7.199, "c": 6.98}, "sites": [["Ba", "3a", 0, 0, 0], ["Si", "3b", 0, 0, 0.5], ["F", "18h", 0.1099, 0.8901, 0.643]], "relaxed_in": "r²SCAN", "starting_structure": "a measured one from the Crystallography Open Database"}, "ground_state": {"method": "r²SCAN", "program": "dft", "energy_above_hull_meV_per_atom": 0, "magnetic_order": "none"}, "notes_on_the_results": {"notes": ["The Born charges, as means over directions and each element's atoms, are 2.69 for Ba, 3.60 for Si and −1.05 for F.", "The lowest vibration at Γ, at 24i cm⁻¹, is too near zero to tell whether the crystal would distort."]}, "run_times": {"this_property": ["r²SCAN DFPT Γ-point phonons, permittivity and Born charges with their ground state (8 atoms, 100 k-points): 20 s on 16 vCPUs (AMD EPYC)."]}}